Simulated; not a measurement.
{"series": "Sc(MeCp)* → Sc(cyclo[C(CH2)CHCHCHCH])* + H* (MeCp is methylcyclopentadienyl, C6H7), on the clean faces of conductors", "what_changes": "the face", "about": "These values are gathered from the members' own records, and the series may have further members that aren't given here. A pair of members is compared in the methods that have both. The methods disagree on it if two put it in opposite orders, each by more than any stated margin, and it's otherwise too close to tell if one is within that margin. Signs are counted likewise. A percentage is null where the mean size is within the margin. Agreement between methods doesn't show that they're right.", "quantities": [{"quantity": "the reaction's energy, in eV", "methods_and_checks": ["Plane-wave PAW DFT. rev-vdW-DF2 made the structures and vibrations, from starts that learned potentials proposed, and r²SCAN+rVV10, optB88-vdW and RPBE are single points on those structures. optB88-vdW is close kin to rev-vdW-DF2, so their agreement shows little, and RPBE has no dispersion, so it binds large fragments too weakly. A star marks what is adsorbed. Each fragment is alone in its cell on a clean face, where a film that grows is crowded and rough. Energies are electronic, with no zero-point energy unless they say so. Against 9 binding energies of H, O and small molecules on Ru, Rh and Ir, derived from measurements, the mean absolute error was 0.33 eV (29% of the mean size) in rev-vdW-DF2, 0.49 (43%) in r²SCAN+rVV10, 0.33 (29%) in optB88-vdW and 0.29 (25%) in RPBE. In rev-vdW-DF2, all of them were too strong. RPBE's error is mostly that of NH₃ and two alkanes, which it binds too weakly or not at all. In rev-vdW-DF2, 7 differences between them of over 0.2 eV (0.61 on average) were 25% off, and 100% had the right sign. So rev-vdW-DF2 missed our pass mark (0.2 eV and 25%, with differences under 50% off and 85% right in sign). Trends between faces are barely tested. No measured case had a halogen, a precursor or a large ligand, or was on Mo or a compound. In all 26 whole reactions that were checked against tabulated enthalpies (of metal halides, carbonyls and RuO₄), all four methods put the way from the gaseous precursor to the film too far uphill, by a mean 1.6 to 1.9 eV a molecule (47% to 57% of the mean size). Their spread doesn't show this error, and how it's shared among the steps is unknown."], "members": [{"member": "Al₃Sc(111)", "rev-vdW-DF2": 0.21, "r²SCAN+rVV10": 0.19, "optB88-vdW": 0.23, "RPBE": 0.54}, {"member": "ScSi(010)", "rev-vdW-DF2": -0.34, "r²SCAN+rVV10": -0.36, "optB88-vdW": -0.38, "RPBE": -0.25}], "agreement": {"margin": 0.05, "all methods but RPBE": {"on_each_member's_sign": {"agree": 2, "disagree": 0}, "on_each_pair's_order": {"agree": 1, "disagree": 0}}, "all methods": {"on_each_member's_sign": {"agree": 2, "disagree": 0}, "on_each_pair's_order": {"agree": 1, "disagree": 0}}, "r²SCAN+rVV10 against rev-vdW-DF2": {"on_each_member's_sign": {"agree": 2, "disagree": 0}, "on_each_pair's_order": {"agree": 1, "disagree": 0}, "mean_difference": -0.02, "mean_absolute_difference_as_percent_of_the_mean_size": 7.3, "mean_absolute_difference_in_changes_between_members_as_percent_of_their_mean_size": 0.0}, "optB88-vdW against rev-vdW-DF2": {"on_each_member's_sign": {"agree": 2, "disagree": 0}, "on_each_pair's_order": {"agree": 1, "disagree": 0}, "mean_difference": -0.01, "mean_absolute_difference_as_percent_of_the_mean_size": 10.9, "mean_absolute_difference_in_changes_between_members_as_percent_of_their_mean_size": 10.9}, "RPBE against rev-vdW-DF2": {"on_each_member's_sign": {"agree": 2, "disagree": 0}, "on_each_pair's_order": {"agree": 1, "disagree": 0}, "mean_difference": 0.21, "mean_absolute_difference_as_percent_of_the_mean_size": 76.4, "mean_absolute_difference_in_changes_between_members_as_percent_of_their_mean_size": 43.6}}}, {"quantity": "the barrier, as the rise from the reactants to the highest of them, the top and the products, in eV", "methods_and_checks": ["Plane-wave PAW DFT. rev-vdW-DF2 made the structures and vibrations, from starts that learned potentials proposed, and r²SCAN+rVV10, optB88-vdW and RPBE are single points on those structures. optB88-vdW is close kin to rev-vdW-DF2, so their agreement shows little, and RPBE has no dispersion, so it binds large fragments too weakly. A star marks what is adsorbed. Each fragment is alone in its cell on a clean face, where a film that grows is crowded and rough. Energies are electronic, with no zero-point energy unless they say so. Against 15 barriers of small molecules on Ru, Rh, Ir and NiAl, derived from measurements (three are those of functionals that match molecular beams, one of them RPBE), the mean absolute error was 0.41 eV (46% of the mean size) in rev-vdW-DF2, 0.50 (55%) in r²SCAN+rVV10, 0.35 (39%) in optB88-vdW and 0.16 (18%) in RPBE. On average rev-vdW-DF2 put the 7 from the gas 0.56 eV (77%) too low, the 5 splittings on the surface 0.29 eV (31%) too low and the 3 recombinations 0.28 eV (22%) too high. In rev-vdW-DF2, 29 differences between them of over 0.2 eV (0.87 on average) were 58% off, and 86% had the right sign. So rev-vdW-DF2 missed our pass mark (0.2 eV and 25%, with differences under 50% off and 85% right in sign). RPBE met it. Trends between faces are barely tested. No measured case had a halogen, a precursor or a large ligand, or was on Mo or a silicide. In all 26 whole reactions that were checked against tabulated enthalpies (of metal halides, carbonyls and RuO₄), all four methods put the way from the gaseous precursor to the film too far uphill, by a mean 1.6 to 1.9 eV a molecule (47% to 57% of the mean size). Their spread doesn't show this error, and how it's shared among the steps is unknown."], "members": [{"member": "Al₃Sc(111)", "rev-vdW-DF2": 1.0, "r²SCAN+rVV10": 1.09, "optB88-vdW": 1.03, "RPBE": 1.14}, {"member": "ScSi(010)", "rev-vdW-DF2": 0.46, "r²SCAN+rVV10": 0.54, "optB88-vdW": 0.48, "RPBE": 0.65}], "agreement": {"margin": 0.05, "all methods but RPBE": {"on_each_member's_sign": {"agree": 2, "disagree": 0}, "on_each_pair's_order": {"agree": 1, "disagree": 0}}, "all methods": {"on_each_member's_sign": {"agree": 2, "disagree": 0}, "on_each_pair's_order": {"agree": 1, "disagree": 0}}, "r²SCAN+rVV10 against rev-vdW-DF2": {"on_each_member's_sign": {"agree": 2, "disagree": 0}, "on_each_pair's_order": {"agree": 1, "disagree": 0}, "mean_difference": 0.085, "mean_absolute_difference_as_percent_of_the_mean_size": 11.6, "mean_absolute_difference_in_changes_between_members_as_percent_of_their_mean_size": 1.9}, "optB88-vdW against rev-vdW-DF2": {"on_each_member's_sign": {"agree": 2, "disagree": 0}, "on_each_pair's_order": {"agree": 1, "disagree": 0}, "mean_difference": 0.025, "mean_absolute_difference_as_percent_of_the_mean_size": 3.4, "mean_absolute_difference_in_changes_between_members_as_percent_of_their_mean_size": 1.9}, "RPBE against rev-vdW-DF2": {"on_each_member's_sign": {"agree": 2, "disagree": 0}, "on_each_pair's_order": {"agree": 1, "disagree": 0}, "mean_difference": 0.165, "mean_absolute_difference_as_percent_of_the_mean_size": 22.6, "mean_absolute_difference_in_changes_between_members_as_percent_of_their_mean_size": 9.3}}}]}